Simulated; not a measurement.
{"formula": "Bi2O2(SO4)", "space_group": "C2/c", "property": "infrared spectrum", "method": {"name": "r²SCAN, from the harmonic vibrations at Γ and the Born charges", "program": "dft", "known_error": "In our tests of r²SCAN on 200 measured infrared and Raman lines of 41 crystals, half of the frequencies were within 1.6% and nine in ten within 7%, soft ones worst, but no intensity was compared with a measurement."}, "notes": ["By symmetry, the optical modes are 13Ag + 14Bg, seen in Raman spectra alone; and 12Au + 12Bu, seen in infrared spectra alone.", "The lines are at their harmonic, transverse frequencies. Stability away from Γ wasn't calculated. Only some are described one by one, mostly the strongest. Intensities are areas, averaged over directions and for a mole of the formula as it's written. A relative one has the largest as 100, and is null where symmetry forbids the line. Brackets give the direction of the field that is absorbed. Only the main shares of the kinetic energy are given. A line with no motion named may still stretch bonds.", "The values leave out spin–orbit coupling.", "The remaining notes are on the crystal's structure and ground state.", "With spin–orbit coupling a gap in r²SCAN is usually too narrow, so it needn't be nearer the real one than the gap without."], "caution": "Some of these results are doubtful; see the notes after them.", "values": {"infrared_active_lines": 24, "strongest_line_cm-1": 1067, "its_intensity_km_per_mol": 1522, "total_intensity_km_per_mol": 9419, "highest_polar_longitudinal_frequency_cm-1": 1178, "lines": [{"frequency_cm-1": 64, "symmetry": "Bu (⊥ b)", "relative_intensity": 11, "raman_active": false, "kinetic_energy": "Bi 78%, O 15%"}, {"frequency_cm-1": 88, "symmetry": "Bu (⊥ b)", "relative_intensity": 29, "raman_active": false, "kinetic_energy": "O 43%, Bi 41%, S 16%", "motion": "shifts SO₄ groups"}, {"frequency_cm-1": 119, "symmetry": "Bu (⊥ b)", "relative_intensity": 32, "raman_active": false, "kinetic_energy": "O 60%, S 21%, Bi 19%", "motion": "shifts SO₄ groups"}, {"frequency_cm-1": 230, "symmetry": "Au (∥ b)", "relative_intensity": 61, "raman_active": false, "kinetic_energy": "O 95%", "motion": "stretches Bi–O"}, {"frequency_cm-1": 261, "symmetry": "Bu (⊥ b)", "relative_intensity": 69, "raman_active": false, "kinetic_energy": "O 95%", "motion": "stretches Bi–O"}, {"frequency_cm-1": 342, "symmetry": "Au (∥ b)", "relative_intensity": 28, "raman_active": false, "kinetic_energy": "O 97%", "motion": "stretches Bi–O"}, {"frequency_cm-1": 1059, "symmetry": "Bu (⊥ b)", "relative_intensity": 85, "raman_active": false, "kinetic_energy": "O 57%, S 43%", "motion": "stretches S–O antisymmetrically"}, {"frequency_cm-1": 1067, "symmetry": "Au (∥ b)", "relative_intensity": 100, "raman_active": false, "kinetic_energy": "O 57%, S 43%", "motion": "stretches S–O antisymmetrically"}, {"frequency_cm-1": 1111, "symmetry": "Bu (⊥ b)", "relative_intensity": 96, "raman_active": false, "kinetic_energy": "O 55%, S 45%", "motion": "stretches S–O antisymmetrically"}, {"frequency_cm-1": 1122, "symmetry": "Bg", "relative_intensity": null, "raman_active": true, "kinetic_energy": "O 55%, S 45%", "motion": "stretches S–O antisymmetrically"}], "all_absorbing_lines_cm-1": [64, 67, 88, 98, 119, 134, 145, 156, 172, 230, 261, 302, 342, 394, 442, 446, 505, 576, 599, 631, 988, 1059, 1067, 1111], "their_relative_intensities": [11, 3, 29, 25, 32, 17, 1, 0, 3, 61, 69, 3, 28, 3, 0, 28, 1, 6, 8, 8, 1, 85, 100, 96]}, "structure": {"cell": {"a": 14.228, "b": 4.229, "c": 8.189, "beta": 106.65}, "sites": [["Bi", "8f", 0.1678, -0.0116, 0.0835], ["S", "4e", 0, 0.45, 0.25], ["O", "8f", 0.0084, 0.2461, 0.4006], ["O", "8f", 0.09, 0.3559, 0.7825], ["O", "8f", 0.2481, 0.4734, 0.6221]], "relaxed_in": "r²SCAN", "starting_structure": "a calculated one from the Open Quantum Materials Database"}, "ground_state": {"method": "r²SCAN", "program": "dft", "energy_above_hull_meV_per_atom": 0, "magnetic_order": "none"}, "notes_on_the_results": {"notes": ["The second strongest line, at 1111 cm⁻¹, is 96% as strong as the strongest, so a small error could make them change places.", "The Born charges, as means over directions and each element's atoms, are 4.72 for Bi, 4.46 for S and −2.32 for O.", "The remaining notes are on the crystal's structure and ground state.", "Without spin–orbit coupling, a wide gap in r²SCAN of an oxide of Bi is typically within about 10% of the measured edge of absorption."]}, "run_times": {"this_property": ["r²SCAN DFPT Γ-point phonons, permittivity and Born charges with their ground state (18 atoms, 36 k-points, 240-point k-mesh for the field's response in a reduced basis): 7.8 min on 16 vCPUs (Intel Xeon)."]}}